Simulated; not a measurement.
{"formula": "Ca2P2Se6", "space_group": "P2_1/c", "property": "spin–orbit splittings at the band edges", "method": {"name": "r²SCAN with spin–orbit coupling", "program": "dft", "known_error": "In our tests on 11 semiconductors with no atom heavier than tellurium, r²SCAN's split-off energies were typically 5% under the measured ones (in Carrier and Wei, arXiv:cond-mat/0403409), while its gaps are usually too narrow, and its spin splittings have had only one test against measurement (Sakano et al., arXiv:1205.3005)."}, "notes": ["The bands, and so the gap, were made self-consistent with spin–orbit coupling, with no atom moved.", "The crystal has an inversion, which with time reversal keeps every level twofold, so no band's spins are split.", "Coordinates of k are in the reciprocal axes of the conventional cell.", "The remaining notes are on the crystal's structure and ground state.", "The gap in r²SCAN is typically 20 to 30% too narrow, by our tests."], "caution": "The crystal's structure or ground state is in some doubt; see the notes after the results.", "values": {"r²SCAN_gap_without_the_coupling_eV": 2.61, "r²SCAN_gap_with_the_coupling_eV": 2.58, "valence_top_at": "near k = (0.29, 0, −0.17)", "conduction_bottom_at": "zone-boundary point k = (0.5, 0, 0)", "valence_spin_splitting_meV": 0, "valence_spin_splitting_coefficient_α_eV_Å": 0, "conduction_spin_splitting_meV": 0, "conduction_spin_splitting_coefficient_α_eV_Å": 0}, "structure": {"cell": {"a": 6.897, "b": 7.575, "c": 11.697, "beta": 124.04}, "sites": [["Ca", "4e", 0.2145, 0.1154, 0.2529], ["P", "4e", 0.1289, 0.6064, 0.0636], ["Se", "4e", 0.0947, 0.1898, 0.9352], ["Se", "4e", 0.2737, 0.7011, 0.9493], ["Se", "4e", 0.3877, 0.0127, 0.7631]], "relaxed_in": "r²SCAN", "starting_structure": "a measured one from the Crystallography Open Database"}, "ground_state": {"method": "r²SCAN", "program": "dft", "energy_above_hull_meV_per_atom": 0, "magnetic_order": "none"}, "notes_on_the_results": {"notes": ["Without the coupling, neither edge is a threefold level that lies clear of the other bands, so no split-off energy is given.", "The remaining notes are on the crystal's structure and ground state.", "Learned potentials relaxed some other structures of this formula and put them higher, and DFT didn't calculate them, so one may still be lower."]}, "run_times": {"this_property": ["r²SCAN+SOC single point with band energies (20 atoms, 24 k-points, with a search for the band edges over many further k-points): 29 s on 16 vCPUs (AMD EPYC)."]}}